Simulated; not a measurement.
{"formula": "ScMgSn2", "space_group": "I4/mmm", "property": "plasma frequency and Fermi velocity", "method": {"name": "r²SCAN", "program": "The DFT code and BoltzTraP2 26.3.1", "known_error": "In our tests on 28 metals, its plasma frequencies missed the measured ones by 13% in the median and were mostly too high, most of all in the magnets Fe and FeSn, at 1.7 and 2.6 times the measured."}, "notes": ["BoltzTraP2 interpolated the bands from 3848 irreducible k-points. The sums over the Fermi surface are at 300 K, without spin–orbit coupling. The plasma frequency is Drude's, unscreened. All electrons are taken to have one mean free path λ, which isn't calculated. Correlations that make electrons heavier are left out."], "caution": "The crystal's structure or ground state is in some doubt; see the notes after the results.", "values": {"plasma_frequency_eV": 5.26, "rms_fermi_velocity_1e5_m_per_s": 6.55, "resistivity_times_mean_free_path_1e-16_ohm_m2": 12.5, "lowest_plasma_frequency_eV": 4.76, "highest_plasma_frequency_eV": 5.49, "resistivity_times_mean_free_path_along_best_axis_1e-16_ohm_m2": 12.1, "resistivity_times_mean_free_path_along_worst_axis_1e-16_ohm_m2": 13.3}, "structure": {"cell": {"a": 4.486, "c": 8.986}, "sites": [["Sc", "2a", 0, 0, 0], ["Mg", "2b", 0, 0, 0.5], ["Sn", "4d", 0, 0.5, 0.25]], "relaxed_in": "r²SCAN", "starting_structure": "a calculated one from the Alexandria database"}, "ground_state": {"method": "r²SCAN", "program": "dft", "energy_above_hull_meV_per_atom": 104, "magnetic_order": "none"}, "notes_on_the_results": {"notes": ["The plasma frequency is 5.49 eV in the ab plane and 4.76 along c, with a root mean square of 5.26. On their own k-mesh, these sums have 0.56 states per eV and atom at the Fermi level.", "The resistivity times λ is 12.1 × 10⁻¹⁶ Ω m² in the ab plane and 13.3 along c, with a harmonic mean of 12.5.", "The remaining notes are on the crystal's structure and ground state.", "Another structure of this formula, one from Alexandria in space group P4/mmm, lies 41 meV per atom below the crystal."]}, "run_times": {"this_property": ["r²SCAN single point with band energies, 7 runs (4 atoms, 432 k-points): from 9 s (bands at 89 k-points) to 31 s (bands at 528 k-points) on 4 vCPUs (Intel Xeon), summing to 2.2 min.", "r²SCAN single point with band energies, 2 runs (4 atoms, 432 k-points): 27 s (bands at 1,352 k-points) and 38 s (bands at 3,848 k-points) on 16 vCPUs (Intel Xeon).", "BoltzTraP2, band interpolation and Boltzmann transport, 4 runs (4 atoms): from 7 s (3 bands, 89 irreducible k-points) to 19 s (4 bands, 1,352 irreducible k-points) on 4 vCPUs, summing to 46 s.", "BoltzTraP2, band interpolation and Boltzmann transport (4 atoms, 4 bands, 3,848 irreducible k-points): 54 s on 32 vCPUs (AMD EPYC).", "Together these used 58 vCPU-minutes."]}}